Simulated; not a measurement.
{"formula": "Tl2AgPaS4", "space_group": "P2/m", "property": "relaxed structure and formation energy", "method": {"name": "r²SCAN+rVV10", "program": "dft", "known_error": "On compounds of Pa to Cm in our tests, with or without rVV10, it missed over 50 measured formation enthalpies by 0.07 to 0.08 eV per atom and 147 volumes by 2.2% on average. Its competing phases and elements may have used any of our builds. Put on one zero, their energies agreed within 0.13 meV per atom in nine of ten, but about one magnetic run in fifty ended in another state."}, "notes": ["A learned potential took the relaxation's first steps, and DFT finished it. No distortion of lower symmetry was looked for, except any that an order of spins or orbitals brings, so the crystal may be unstable against one.", "The values with spin–orbit coupling rest on a further run, with no atom moved. All the others leave it out. With Pa to Cm we haven't tested the coupling's effect on the formation energy against measurement, and it can differ much between functionals and between programs.", "The hull is built from a list of measured and predicted phases of these elements, in the same method. Most of those were relaxed by a learned potential and then loosely by DFT, which in a few left the potential's cell as it was.", "In our tests the cohesive energies of 22 transition metals missed by 0.4 eV per atom on average, and a compound carries its elements' errors in proportion.", "In our tests the cohesive energies of Th to Cm missed by up to 1 eV per atom.", "Without spin–orbit coupling, which lowers free atoms of Tl, Pb, Bi and Po, the cohesive energy is too high.", "A label such as Tl1 counts that element's sites, in the structure's order.", "The formation energy is relative to hcp Tl, fcc Ag, tetragonal Pa and orthorhombic S₈.", "Our list of phases has no other structure of this formula, so none was compared.", "Few compounds of Pa have been made, so a missing competing phase is likelier than usual.", "Protactinium has no stable isotope, so this crystal is radioactive.", "r²SCAN+rVV10 puts Cu's and Ag's filled d levels too high, so such a compound's gap is typically 0.6 to 1.1 eV too narrow, and can close.", "With spin–orbit coupling a gap in r²SCAN+rVV10 is usually too narrow, so it needn't be nearer the real one than the gap without."], "caution": "Some of these results are doubtful; see the notes after them.", "structure": {"cell": {"a": 6.418, "b": 4.09, "c": 7.863, "beta": 107.32}, "sites": [["Tl", "1a", 0, 0, 0], ["Tl", "1e", 0.5, 0.5, 0], ["Ag", "1f", 0, 0.5, 0.5], ["Pa", "1g", 0.5, 0, 0.5], ["S", "2m", 0.2558, 0, 0.7055], ["S", "2n", 0.2741, 0.5, 0.3008]], "relaxed_in": "r²SCAN+rVV10", "before_relaxation": {"source": "a calculated one from the Alexandria database", "space_group": "P2/m", "cell": {"a": 6.537, "b": 4.132, "c": 7.911, "beta": 106.94}, "sites": [["Tl", "1a", 0, 0, 0], ["Tl", "1e", 0.5, 0.5, 0], ["Ag", "1f", 0, 0.5, 0.5], ["Pa", "1g", 0.5, 0, 0.5], ["S", "2m", 0.2578, 0, 0.7046], ["S", "2n", 0.2787, 0.5, 0.3041]]}}, "values": {"formation_energy_eV_per_atom": -0.987, "energy_above_hull_meV_per_atom": 0, "cohesive_energy_eV_per_atom": 4.37, "band_gap_eV": 0.68, "gap_is_direct": true, "least_direct_gap_eV": 0.68, "density_g_per_cm3": 7.38, "volume_Å3_per_atom": 24.63, "magnetic_order": "none", "formation_energy_with_spin_orbit_eV_per_atom": -0.956, "band_gap_with_spin_orbit_eV": 0.49, "least_direct_gap_with_spin_orbit_eV": 0.49, "dimensions_of_bonding": 3, "is_polar": false, "nearest_neighbours_Å": {"Pa–S": 2.56, "Ag–S": 2.68, "Tl–S": 3.12}, "neighbours": {"Tl1": "6 S (2 at 3.21 and 4 at 3.22 Å) [TlS₆ octahedron, angles 76 to 104°]", "Tl2": "6 S (2 at 3.12 and 4 at 3.14 Å)", "Ag": "6 S (2 at 2.68 and 4 at 2.81 Å) [AgS₆ octahedron, angles 87 to 93°]", "Pa": "6 S (2 at 2.56 and 4 at 2.72 Å) [PaS₆ octahedron, angles 82 to 98°]", "S1": "1 Pa at 2.56 Å, 2 Ag at 2.81 Å and 3 Tl (2 at 3.14 and 1 at 3.21 Å)", "S2": "1 Ag at 2.68 Å, 2 Pa at 2.72 Å and 3 Tl (1 at 3.12 and 2 at 3.22 Å)"}, "shortest_distances_of_other_pairs_Å": {"Tl–Tl": 3.81, "Ag–Pa": 3.81}, "lowest_mixture_of_other_formulas": [{"formula": "Tl3PaS4", "space_group": "Cmmm", "share_of_atoms": 0.571, "formation_energy_eV_per_atom": -1.038, "structure_is_from": "OQMD"}, {"formula": "AgPaS3", "space_group": "Cmcm", "share_of_atoms": 0.268, "formation_energy_eV_per_atom": -1.293, "structure_is_from": "our own calculations"}, {"formula": "Tl2Ag4S3", "space_group": "Pmmn", "share_of_atoms": 0.161, "formation_energy_eV_per_atom": -0.235, "structure_is_by_analogy": true}], "energy_above_that_mixture_meV_per_atom": -10}, "notes_on_the_results": {"notes": ["With a gap as narrow as this crystal's, r²SCAN+rVV10 can put the wrong valley lowest, as it does in Ge.", "Through its 6 S, Tl1 shares edges with 6 Tl, 4 Ag and 2 Pa, and corners with 6 Pa. Through its 6 S, Tl2 shares edges with 6 Tl, 2 Ag and 4 Pa, and corners with 6 Ag. Through its 6 S, Ag shares edges with 6 Tl, 2 Ag and 4 Pa, and corners with 6 Tl. Through its 6 S, Pa shares edges with 6 Tl, 4 Ag and 2 Pa, and corners with 6 Tl.", "No moments survive from a start with parallel spins.", "The band gap is direct, at the zone-boundary point k = (0.5, 0.5, −0.5). The valence bands are as high at Γ, to within 0.01 eV. Here k is in the reciprocal axes of the conventional cell.", "Spin–orbit coupling changes the gap by at most a third, and on average narrows the direct gaps by under a third of the least one, so the bands are taken not to be inverted by it."]}, "run_times": {"relaxation_and_ground_state": ["The learned potential PET-MAD, first guess at the structure, which DFT may not use (8 atoms): 11 s on 4 vCPUs (AMD EPYC).", "r²SCAN+rVV10 single point, 2 runs (8 atoms): 8 s (60 k-points) and 25 s (50 k-points, spin-polarised) on 4 vCPUs (Intel Xeon).", "r²SCAN+rVV10 single point (8 atoms, 256 k-points): 10 s on 16 vCPUs (Intel Xeon).", "r²SCAN+rVV10 relaxation, 2 runs (8 atoms): 12 s (96 k-points, 7 steps) and 16 s (200 k-points, 2 steps) on 16 vCPUs (Intel Xeon).", "r²SCAN+rVV10 single point with band energies (8 atoms, 120 k-points, bands at 209 k-points): 10 s on 16 vCPUs (Intel Xeon).", "r²SCAN+rVV10 single point with band energies, 2 runs (8 atoms, 120 k-points, bands at 37 k-points): 14 to 28 s each on 4 vCPUs (Intel Xeon).", "r²SCAN+rVV10+SOC single point with band energies, 2 runs (8 atoms, 60 k-points): 8 s (with a search for the band edges over many further k-points) and 12 s (bands at 14 k-points) on 16 vCPUs.", "Together these used 24 vCPU-minutes."]}}